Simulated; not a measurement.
{"material": "amorphous Zn₄₀Ga₂₄Si₂₁Sn₁₅ oxide", "family": "amorphous oxide semiconductors", "design": {"base": "Zn", "second": "Ga", "second_percent": 24, "third": "Sn", "third_percent": 15, "fourth": "Si", "fourth_percent": 21}, "nominal_atomic_percent": {"Ga": 9.68, "O": 59.68, "Si": 8.47, "Sn": 6.05, "Zn": 16.13}, "method": "One cell of this glass, which learned potentials quenched from the melt and DFT then relaxed. One cell's values scatter about the glass's. Springs kept the hot anions from pairing. So fast a quench leaves more disorder than a real glass has, and the composition may really crystallise or unmix. VASP then calculated the cells in r²SCAN+rVV10 at one k-point, without spin. A cell counts as relaxed if no force is over 0.15 eV/Å. A learned potential proposes how the ions follow a strain or a field, and directions in which it slides are pinned. That can leave one cell's modulus a fifth too high. The moduli are Voigt's averages, an upper bound. Neighbours are counted within 1.32 times the cation's usual distance to its three nearest anions, and their means are over the cations. The mean bond length averages each kind of bond's median. The formation energy is from the elements' crystals and molecules, whose runs had their own cutoff and k-meshes, with no correction. The electrons' responses are plain r²SCAN's. The spectrum is of independent electrons on a finer mesh, with the empty bands raised by HSE06's shift. Tauc's line is fitted where α is 30,000 to 200,000 per cm, and no gap is given where it ends well below the cells' lowest transitions. The index is at 633 nm, from ε∞ in a finite field, with that spectrum's dispersion.", "check_against_measurements": {"summary": "Against measurements on dense films and bulk glasses of oxides and oxynitrides, this method's mean error, and its root-mean-square error in a change, were: density 1% low and 5% (45 cases); Young's modulus 18% low and 21% (29 cases); index 1% high and 3% (34 cases); dielectric constant κ 3% low and 37% (76 cases); Tauc gap 13% low and 23% (31 cases, and 1 with no value). Over amorphous materials of all sorts, they were 1% high and 2% for 50 bond lengths, and 1% high and 13% for 53 coordination numbers. No formation energy or thermal conductivity was compared.", "properties": {"density": {"bar": "met", "least_change_taken_as_resolved": "12%"}, "Young's modulus": {"bar": "missed, with an error in a change of 21% (23% among films), against a bar of 11% and 64% for predicting no change", "least_change_taken_as_resolved": "26%"}, "refractive index": {"bar": "missed, with an error in a change of 4.1% among films, against a bar of 3.5% and 19% for predicting no change", "least_change_taken_as_resolved": "7%"}, "dielectric constant κ": {"bar": "missed, with an error in a change of 37% (45% among films), against a bar of 15% and 90% for predicting no change", "least_change_taken_as_resolved": "57%"}, "mean bond length": {"bar": "missed, with an error in a change of 2.7% among films, against a bar of 2% and 22% for predicting no change", "least_change_taken_as_resolved": "4%"}, "mean coordination number": {"bar": "missed, with an error in a change of 13% (15% among films), against a bar of 10% and 69% for predicting no change", "least_change_taken_as_resolved": "17%"}}}, "atoms_in_the_cell": {"Ga": 10, "O": 62, "Si": 9, "Sn": 6, "Zn": 17}, "density_g_per_cm3": 4.843, "youngs_modulus_gpa": 82.284, "mean_coordination": 4.595, "mean_bond_length_angstrom": 1.919, "formation_energy_ev_per_atom": -2.052, "bulk_modulus_gpa": 84.295, "shear_modulus_gpa": 30.765, "failures": [], "structure_from_the_learned_potential": {"cubic_cell_side_angstrom": 10.916, "positions_angstrom": {"Ga": [[4.88, 8.068, 10.478], [6.421, 5.199, 10.573], [10.688, 8.191, 1.78], [5.845, 6.887, 2.155], [2.411, 3.169, 4.075], [7.286, 3.685, 3.822], [1.64, 5.977, 3.349], [8.2, 8.65, 3.186], [9.16, 5.476, 1.567], [4.887, 5.174, 4.54]], "O": [[5.173, 8.537, 1.461], [9.644, 0.188, 4.712], [4.916, 1.526, 10.314], [9.858, 2.796, 4.736], [3.183, 4.885, 3.754], [10.603, 6.42, 2.256], [5.753, 4.341, 2.942], [3.279, 3.592, 0.956], [9.03, 9.153, 1.563], [7.839, 6.994, 7.245], [5.844, 2.121, 6.686], [10.43, 7.713, 10.847], [4.883, 9.848, 9.568], [1.059, 9.543, 2.164], [6.235, 1.455, 1.801], [1.826, 3.612, 5.903], [1.132, 7.042, 4.802], [5.108, 6.134, 0.576], [6.898, 10.77, 7.695], [3.793, 10.734, 1.01], [2.791, 0.383, 9.346], [9.941, 6.153, 8.235], [10.057, 8.47, 3.795], [2.996, 8.338, 10.856], [8.523, 1.641, 6.691], [6.29, 3.577, 0.415], [7.43, 1.897, 4.333], [7.329, 10.718, 0.019], [4.224, 4.886, 6.297], [6.466, 5.053, 8.711], [9.045, 1.919, 10.773], [10.409, 3.945, 0.89], [9.304, 8.696, 8.706], [3.521, 9.032, 3.8], [1.253, 1.929, 3.237], [6.733, 7.925, 9.916], [0.756, 4.355, 3.546], [6.698, 4.707, 5.253], [1.951, 5.317, 10.223], [6.667, 9.791, 3.345], [5.384, 8.155, 6.622], [4.074, 2.275, 3.723], [3.327, 3.616, 8.247], [7.702, 6.973, 2.133], [0.834, 2.318, 10.323], [4.576, 10.579, 5.382], [10.651, 10.246, 10.241], [1.81, 5.732, 7.413], [7.635, 8.015, 4.819], [10.071, 1.014, 2.15], [2.473, 6.938, 2.062], [2.774, 9.043, 6.476], [1.774, 10.784, 4.859], [9.702, 5.897, 5.076], [5.258, 6.916, 3.891], [8.243, 5.657, 10.829], [1.032, 8.27, 8.725], [10.023, 3.827, 9.145], [8.694, 4.083, 2.723], [4.269, 7.275, 8.855], [10.299, 8.035, 6.399], [7.189, 2.369, 8.807]], "Si": [[9.307, 7.488, 7.606], [10.692, 8.746, 9.62], [2.775, 4.482, 6.968], [7.103, 1.414, 7.489], [8.861, 1.543, 5.121], [4.045, 0.165, 10.304], [3.075, 9.906, 5.128], [10.445, 7.343, 4.903], [10.26, 2.962, 10.48]], "Sn": [[3.055, 8.922, 1.823], [4.852, 2.864, 1.864], [5.741, 8.771, 4.825], [10.456, 2.956, 2.689], [0.356, 0.081, 3.517], [6.92, 1.779, 10.696]], "Zn": [[9.249, 0.015, 0.658], [0.495, 5.276, 9.021], [5.337, 3.703, 7.706], [2.581, 3.339, 10.034], [8.254, 7.763, 0.175], [8.468, 4.926, 8.8], [7.0, 9.747, 9.225], [4.18, 9.091, 7.83], [3.1, 5.541, 0.887], [2.426, 7.064, 9.497], [1.105, 0.496, 9.935], [5.951, 10.445, 1.656], [5.336, 1.434, 4.957], [1.538, 7.626, 6.837], [6.024, 6.915, 7.999], [7.755, 6.232, 5.434], [10.888, 4.347, 5.405]]}}, "structure_relaxed_by_dft": {"cubic_cell_side_angstrom": 10.889, "positions_angstrom": {"Ga": [[4.871, 8.042, 10.455], [6.404, 5.2, 10.536], [10.682, 8.178, 1.769], [5.83, 6.839, 2.158], [2.405, 3.152, 4.053], [7.266, 3.669, 3.812], [1.615, 5.968, 3.328], [8.187, 8.646, 3.184], [9.144, 5.462, 1.563], [4.87, 5.163, 4.541]], "O": [[5.167, 8.511, 1.473], [9.616, 0.167, 4.725], [4.905, 1.542, 10.283], [9.83, 2.785, 4.722], [3.172, 4.882, 3.741], [10.601, 6.403, 2.267], [5.74, 4.358, 2.923], [3.256, 3.576, 0.959], [9.008, 9.123, 1.546], [7.8, 6.968, 7.229], [5.823, 2.115, 6.667], [10.417, 7.683, 10.817], [4.89, 9.828, 9.552], [1.072, 9.536, 2.151], [6.231, 1.459, 1.803], [1.83, 3.582, 5.887], [1.139, 7.037, 4.8], [5.076, 6.122, 0.566], [6.882, 10.732, 7.664], [3.794, 10.727, 1.01], [2.797, 0.388, 9.295], [9.915, 6.149, 8.209], [10.056, 8.475, 3.78], [2.98, 8.353, 10.822], [8.502, 1.65, 6.684], [6.273, 3.581, 0.42], [7.402, 1.871, 4.322], [7.304, 10.689, 0.017], [4.215, 4.881, 6.297], [6.442, 5.032, 8.675], [9.015, 1.929, 10.762], [10.396, 3.946, 0.883], [9.259, 8.682, 8.693], [3.522, 9.02, 3.796], [1.256, 1.898, 3.201], [6.722, 7.889, 9.897], [0.755, 4.328, 3.531], [6.68, 4.678, 5.256], [1.931, 5.31, 10.201], [6.659, 9.796, 3.35], [5.368, 8.15, 6.609], [4.078, 2.273, 3.713], [3.315, 3.594, 8.238], [7.697, 6.936, 2.136], [0.833, 2.3, 10.309], [4.569, 10.565, 5.384], [10.616, 10.223, 10.221], [1.789, 5.705, 7.39], [7.628, 8.006, 4.821], [10.009, 0.996, 2.166], [2.477, 6.942, 2.059], [2.769, 9.022, 6.47], [1.761, 10.765, 4.858], [9.683, 5.884, 5.055], [5.243, 6.906, 3.9], [8.235, 5.636, 10.788], [1.024, 8.263, 8.687], [9.998, 3.803, 9.099], [8.666, 4.056, 2.701], [4.243, 7.249, 8.832], [10.253, 8.032, 6.38], [7.169, 2.365, 8.791]], "Si": [[9.264, 7.479, 7.582], [10.66, 8.725, 9.593], [2.766, 4.459, 6.955], [7.082, 1.41, 7.471], [8.837, 1.53, 5.115], [4.039, 0.174, 10.272], [3.068, 9.894, 5.125], [10.422, 7.337, 4.891], [10.237, 2.958, 10.449]], "Sn": [[3.06, 8.918, 1.822], [4.841, 2.866, 1.856], [5.723, 8.756, 4.812], [10.427, 2.934, 2.675], [0.342, 0.061, 3.515], [6.905, 1.784, 10.68]], "Zn": [[9.215, 0.015, 0.655], [0.493, 5.246, 8.979], [5.324, 3.677, 7.711], [2.571, 3.318, 10.013], [8.241, 7.736, 0.179], [8.445, 4.915, 8.763], [7.015, 9.701, 9.19], [4.174, 9.096, 7.824], [3.075, 5.524, 0.89], [2.405, 7.057, 9.489], [1.1, 0.486, 9.871], [5.951, 10.417, 1.651], [5.355, 1.421, 4.926], [1.543, 7.599, 6.814], [5.972, 6.869, 7.947], [7.738, 6.208, 5.412], [10.87, 4.334, 5.4]]}}, "run_times": ["melt and quench on the learned potential PET-MAD-S 1.6 (with VASP's single points, to correct its pressure), 6 runs (99 to 104 atoms): 1,941 to 6,578 s each on 16 vCPUs (AMD EPYC, Intel Xeon).", "r²SCAN+rVV10 relaxation in VASP, 6 runs (99 to 104 atoms): 652 to 3,435 s each on 16 vCPUs (AMD EPYC, Intel Xeon).", "r²SCAN response to a field in VASP, 4 runs (99 to 104 atoms): 2,505 to 5,869 s each on 16 vCPUs (AMD EPYC).", "r²SCAN+rVV10 force constants in VASP, 4 runs (99 to 104 atoms): 1,254 to 2,791 s each on 16 vCPUs (AMD EPYC, Intel Xeon).", "r²SCAN+rVV10 elastic constants in VASP, 6 runs (99 to 104 atoms): 3,111 to 3,688 s each on 16 vCPUs (AMD EPYC, Intel Xeon).", "HSE06 levels in VASP, 4 runs (99 to 104 atoms): 210 to 295 s each on 16 vCPUs (AMD EPYC, Intel Xeon).", "r²SCAN optical spectrum in VASP, 4 runs (99 to 104 atoms): 1,193 to 2,222 s each on 16 vCPUs (Intel Xeon)."]}